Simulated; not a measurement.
{"formula": "BaNd2FeS5", "space_group": "I4/mcm", "property": "magnetic ordering temperature, exchange couplings and magnons", "method": {"name": "r²SCAN fit to collinear orders' energies, with a classical Monte Carlo", "program": "Our DFT code and UppASD 6.0.2", "known_error": "On insulators in our tests, it came within a quarter of the measured ordering temperature for 8 of 17, and was mostly too high."}, "notes": ["The couplings are from the energies of collinear orders, with the relaxed crystal held. 11 runs were made, in cells of up to 36 atoms. The k-meshes have 24 to 75 points.", "The Curie–Weiss temperature is much rougher than an ordering temperature, and can have the wrong sign where couplings compete.", "A coupling's neighbours are the number of such pairs that an atom of its first site has, on average.", "With the same couplings, quantum spins S would have mean-field and Curie–Weiss temperatures (S + 1)/S times as large as these classical ones.", "For Cr, Mn, Fe and Ni, r²SCAN's couplings are about 1.2 to 2.2 times too strong (judging by Alaei et al., arXiv:2504.15764). Classical spins order too low, which partly hides that in the temperature.", "The remaining notes are on the crystal's structure and ground state.", "Nd is calculated as trivalent, with its 4f electrons held in the core, so their moment and levels are left out. Its PAW file is pslibrary's, regenerated with an added f projector that was set by agreement with VASP.", "r²SCAN can choose the wrong magnetic order, or give one to a crystal that really has none."], "caution": "Some of these results are doubtful; see the notes after them.", "values": {"neel_temperature_without_4f_moments_K": null, "mean_field_temperature_without_4f_moments_K": 310, "curie_weiss_temperature_without_4f_moments_K": 310, "model_keeps_the_order": true, "magnon_bandwidth_meV": 80, "mean_spins_with_what_they_induce_μB": {"Fe": 4.0}, "chief_couplings": [{"pair": "Fe–Fe", "distance_Å": 6.75, "neighbours": 2, "J_meV": 40.0}]}, "structure": {"cell": {"a": 7.89, "c": 13.5}, "sites": [["Ba", "4a", 0, 0, 0.25], ["Nd", "8h", 0.1619, 0.6619, 0], ["Fe", "4b", 0, 0.5, 0.25], ["S", "4c", 0, 0, 0], ["S", "16l", 0.1484, 0.6484, 0.3643]], "relaxed_in": "r²SCAN", "starting_structure": "a calculated one from the Materials Project"}, "ground_state": {"method": "r²SCAN", "program": "our DFT code", "energy_above_hull_meV_per_atom": 17, "magnetic_order_without_4f_moments": "antiferromagnetic"}, "notes_on_the_results": {"notes": ["They are fitted to E = −Σ J e·e over pairs of unit vectors, so a positive J favours parallel spins. There are 4 couplings, out to 8.8 Å, which take in those of longer bonds. Of the couplings, 3 are too small to tell from none, and taken as none. The fit misses the energies by 4.8 meV per spin, where those energies span 88 meV per spin. So large a misfit could hide weak couplings that matter, so the results are rough. The 4f spins of Nd are left out, since those electrons are held in the core. So these results are for the other spins alone. In the real crystal the 4f spins couple to those, which can change the order, its temperature and its magnons, most where the other spins' own couplings are weak.", "All of one atom's couplings add up to: Fe +80.0 meV.", "In the model this order is stable against every small turn, so no spiral, canting or other order lies lower.", "In a classical Monte Carlo (UppASD) it orders at 8.3 K, against 310 K in mean field. Its couplings of over a twentieth of the strongest join the spins only into chains. The Monte Carlo's figure then rests on what little holds the order together, and on the shape of the sample that was simulated, so it isn't given as a value. Whether and where the real crystal orders would also depend on quantum fluctuations and on the anisotropy, which is left out.", "The magnons are from linear spin-wave theory without anisotropy, and a softer mode lies below the long waves, so no speed is given for them.", "The remaining notes are on the crystal's structure and ground state.", "Calculated moments can open a gap as narrow as this crystal's in one that is really a metal, as r²SCAN's do in TaSe₂, though a real gap may also be wider."]}, "run_times": {"this_property": ["Our DFT code, r²SCAN single point, 9 runs (36 atoms, spin-polarised): from 22 s to 77 s (both of those: 24 k-points) on 16 vCPUs (AMD EPYC), summing to 5.5 min.", "Our DFT code, r²SCAN single point, 2 runs (18 atoms, 75 k-points, spin-polarised): 29 to 43 s each on 4 vCPUs (AMD EPYC).", "UppASD, classical Heisenberg Monte Carlo temperature scan with the model's ground state and spin waves (4 spins and 4 couplings per cell, supercells of some thousands of spins): 35 s on 16 vCPUs (AMD EPYC).", "Together these used 1.7 vCPU-hours."]}}